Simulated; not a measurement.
{"formula": "Rb2WCl2F4", "space_group": "C2/m", "property": "altermagnetism and spin splitting", "method": {"name": "r²SCAN+U (U = 3 eV on W)", "program": "dft", "known_error": "Its classing of a given order agreed with a second analysis for all 137 antiferromagnets in our tests, so it is as sure as the calculated order and structure."}, "notes": ["These values belong to the calculated collinear order, which may well not be the real one, and another order would have others.", "The values leave out spin–orbit coupling.", "The remaining notes are on the crystal's structure and ground state.", "The gap in r²SCAN+U may be too narrow, but a U on Mo or W can also open a gap in a crystal that is really a metal.", "The magnetic orders were compared without spin–orbit coupling, which is strong on W, and can change which is lowest.", "r²SCAN+U can choose the wrong magnetic order, or give one to a crystal that really has none."], "caution": "The crystal's structure or ground state is in some doubt; see the notes after the results.", "values": {"is_altermagnet": false, "largest_spin_moment_within_a_sphere_μB": 0.9}, "structure": {"cell": {"a": 12.167, "b": 6.243, "c": 5.169, "beta": 93.28}, "sites": [["Rb", "4i", 0.3598, 0, 0.3432], ["W", "2a", 0, 0, 0], ["Cl", "4i", 0.1826, 0, 0.823], ["F", "8j", 0.0496, 0.2266, 0.2397]], "relaxed_in": "r²SCAN+U (U = 3 eV on W)", "starting_structure": "a calculated one from the Alexandria database"}, "ground_state": {"method": "r²SCAN+U", "program": "dft", "energy_above_hull_meV_per_atom": 0, "magnetic_order": "antiferromagnetic", "kind_of_order_is_decided_in_this_method": false}, "notes_on_the_results": {"notes": ["In the calculated order, spins are parallel out to 6.24 Å, and opposed in all of the W–W pairs at 6.84 Å and in none at 8.11 Å. The real crystal's pattern can be another.", "It isn't an altermagnet, since a translation takes one spin's atoms to the other's, which makes the two spins' bands the same at every k-point. None of the orders that were searched is one.", "The remaining notes are on the crystal's structure and ground state.", "The magnetic order is undecided, since the lowest states are too close to rank with confidence.", "The gap depends on the order: in r²SCAN+U and on the same k-points, another state, with a net moment of 2.0 μB per formula unit, has a gap that is 0.12 eV narrower."]}}